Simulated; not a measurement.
{"formula": "ZnMnScS4", "space_group": "Imma", "property": "Bader charges", "method": {"name": "r²SCAN, with Bader's analysis of the density", "program": "our DFT code", "known_error": "In our tests on over 100 crystals, our DFT code's and VASP's mean charges of an element differed by 0.01 e in the median, and by about 0.3 e at most, in perchlorates, where our DFT code's match a calculation with all the electrons."}, "notes": ["Sites are numbered by element in the order of the structure's list, and are given only where an element's atoms differ by 0.05 e or more.", "A Bader charge is not an oxidation state: in a salt it's usually smaller, and in an alloy it also counts how the atoms share the space.", "Our own script averages the atoms' charges, and gives any maximum of the density on a bond between two like atoms of a non-metal or metalloid to those atoms.", "Electrons between the atoms, as in an electride, count as an atom's unless the density has a maximum there.", "The remaining notes are on the crystal's structure and ground state.", "Without a U, r²SCAN can turn an insulating sulfide or selenide with moments into a metal, as r²SCAN did GaV₄S₈ in our tests, though most such metals had no gap in HSE06 either.", "r²SCAN can give a metal moments that are too large, or that the real one lacks, and can choose the wrong order."], "structure": {"cell": {"a": 7.368, "b": 7.365, "c": 10.079}, "sites": [["Zn", "4e", 0, 0.25, 0.6268], ["Mn", "4a", 0, 0, 0], ["Sc", "4c", 0.25, 0.25, 0.25], ["S", "8h", 0, 0.0089, 0.239], ["S", "8i", 0.2316, 0.25, 0.9976]], "relaxed_in": "r²SCAN", "starting_structure": "a calculated one from the Alexandria database"}, "values": {"mean_charges_e": {"Zn": 1.0, "Mn": 1.36, "Sc": 1.88, "S": -1.06}, "charges_of_unlike_sites_e": {"S1": -1.09, "S2": -1.03}, "mean_basin_volumes_Å3": {"Zn": 13.5, "Mn": 10.2, "Sc": 9.8, "S": 25.8}}, "ground_state": {"method": "r²SCAN", "program": "our DFT code", "energy_above_hull_meV_per_atom": 50, "magnetic_order": "ferromagnetic"}, "run_times": {"this_property": ["Our DFT code, r²SCAN single point with Bader charges (14 atoms, 384 k-points, spin-polarised): 36 s on 16 vCPUs (AMD EPYC)."]}}